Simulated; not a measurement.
{"formula": "C16H12N6O2", "space_group": "P2_1/c", "property": "relaxed structure and formation energy", "method": {"name": "r²SCAN+rVV10", "program": "dft", "known_error": "On molecular and organic crystals with hydrogen in our tests, none with a Hubbard U, it put 14 formation energies 0.1 eV per atom below their measured enthalpies, and made volumes 5% too small, on average. Its competing phases and elements may have used any of our builds. Put on one zero, their energies agreed within 0.13 meV per atom in nine of ten, but about one magnetic run in fifty ended in another state."}, "notes": ["The hull is built from a list of measured and predicted phases of these elements, in the same method. Most of those were relaxed by a learned potential and then loosely by DFT, which in a few left the potential's cell as it was.", "The formation energy leaves out zero-point energy, which matters with so much hydrogen.", "The cohesive energy is relative to free atoms, and not to free molecules.", "An organic compound can lie far above the hull and still keep, since its bonds change only over high barriers.", "The groups are judged by their atoms' distances, and leave out bonds to metals.", "A label such as C1 counts that element's sites, in the structure's order.", "The formation energy is relative to graphite, H₂ molecules, O₂ molecules and N₂ molecules.", "Our list of phases has no other structure of this formula, so none was compared.", "In a crystal of molecules, the gap in r²SCAN+rVV10 was typically 35 to 45% narrower than by G₀W₀ in our tests."], "values": {"formation_energy_eV_per_atom": -0.011, "energy_above_hull_meV_per_atom": 301, "cohesive_energy_eV_per_atom": 5.17, "band_gap_eV": 3.37, "gap_is_direct": false, "least_direct_gap_eV": 3.61, "density_g_per_cm3": 1.57, "volume_Å3_per_atom": 9.41, "magnetic_order": "none", "covalent_groups_of_non_metals_per_formula_unit": {"C16H12N6O2": 1}, "dimensions_of_bonding": 0, "is_polar": false, "nearest_neighbours_Å": {"C–H": 1.08, "C–N": 1.3, "C–O": 1.34, "C–C": 1.38}, "neighbours": {"C1 and C4": "1 H at 1.08 Å and 2 C at 1.38 to 1.39 Å (C–C–C 118 to 119°)", "C2 and C5": "1 H at 1.09 Å, 1 N at 1.33 to 1.34 Å and 1 C at 1.39 to 1.40 Å (N–C–C 123°)", "C3": "3 C (1 at 1.39, 1 at 1.40 and 1 at 1.45 Å)", "C6": "2 N at 1.31 and 1.38 Å and 1 C at 1.45 Å", "C7": "2 H at 1.09 and 1.10 Å (107° apart) and 2 C at 1.48 and 1.52 Å (C–C–C 111°)", "C8": "1 N at 1.30 Å, 1 O at 1.34 Å and 1 C at 1.48 Å", "H1, H2, H3, H4, H5 and H6": "1 C at 1.08 to 1.10 Å", "O": "1 C at 1.34 Å and 1 N at 1.41 Å (C–O–N 107°)", "N1 and N2": "2 C at 1.30 to 1.38 Å (103 to 118° apart)", "N3": "1 C at 1.31 Å and 1 O at 1.41 Å (C–N–O 103°)"}, "lowest_mixture_of_other_formulas": [{"formula": "C", "share_of_atoms": 0.375}, {"formula": "NH4CH2O2N", "space_group": "Ibam", "share_of_atoms": 0.306, "formation_energy_eV_per_atom": -0.731, "structure_is_from": "the Materials Project"}, {"formula": "C3H6N6", "space_group": "P2_1/c", "share_of_atoms": 0.208, "formation_energy_eV_per_atom": -0.23}, {"formula": "NH3", "space_group": "P2_13", "share_of_atoms": 0.111, "formation_energy_eV_per_atom": -0.365, "structure_is_from": "the Materials Project"}], "energy_above_that_mixture_meV_per_atom": 301}, "structure": {"cell": {"a": 4.68, "b": 27.832, "c": 5.457, "beta": 107.59}, "sites": [["C", "4e", -0.0166, 0.1968, 0.1984], ["C", "4e", 0.104, 0.6479, 0.7496], ["C", "4e", 0.1397, 0.1356, 0.961], ["C", "4e", 0.183, 0.1607, 0.1905], ["C", "4e", 0.2538, 0.7064, 0.5212], ["C", "4e", 0.3435, 0.0977, 0.9366], ["C", "4e", 0.3666, 0.509, 0.8915], ["C", "4e", 0.462, 0.5438, 0.7274], ["H", "4e", 0.0105, 0.2172, 0.3731], ["H", "4e", 0.1423, 0.6289, 0.9307], ["H", "4e", 0.2063, 0.5275, 0.9698], ["H", "4e", 0.2469, 0.0207, 0.2745], ["H", "4e", 0.4132, 0.7348, 0.5201], ["H", "4e", 0.3682, 0.1525, 0.3597], ["O", "4e", 0.289, 0.5488, 0.4827], ["N", "4e", 0.2983, 0.6826, 0.7422], ["N", "4e", 0.3084, 0.0724, 0.7125], ["N", "4e", 0.4205, 0.5852, 0.3737]], "relaxed_in": "r²SCAN+rVV10", "before_relaxation": {"source": "a measured one from the Crystallography Open Database", "space_group": "P2_1/c", "cell": {"a": 4.791, "b": 28.156, "c": 5.747, "beta": 109.94}, "sites": [["C", "4e", 0.0056, 0.1946, 0.1536], ["C", "4e", 0.0752, 0.6479, 0.7716], ["C", "4e", 0.1596, 0.1345, 0.9348], ["C", "4e", 0.1986, 0.1587, 0.1536], ["C", "4e", 0.2214, 0.7051, 0.56], ["C", "4e", 0.3589, 0.0965, 0.9171], ["C", "4e", 0.3672, 0.5086, 0.8932], ["C", "4e", 0.4571, 0.543, 0.7378], ["H", "4e", 0.0289, 0.2117, 0.2975], ["H", "4e", 0.1022, 0.6319, 0.9191], ["H", "4e", 0.2257, 0.5234, 0.9574], ["H", "4e", 0.2706, 0.0184, 0.2928], ["H", "4e", 0.3516, 0.7294, 0.5561], ["H", "4e", 0.3527, 0.1507, 0.2977], ["O", "4e", 0.2844, 0.5469, 0.4984], ["N", "4e", 0.2663, 0.6827, 0.7727], ["N", "4e", 0.3221, 0.072, 0.7006], ["N", "4e", 0.4119, 0.5833, 0.3967]]}}, "measured": ["Measured at an unlisted temperature: a = 4.791 Å, b = 28.156 Å, c = 5.747 Å and β = 109.94° (Liu et al., Zeitschrift für Kristallographie - New Crystal Structures, 2018; COD 8106046). The relaxed volume is 7.0% smaller. In the measured cell, the relaxed fractional coordinates put the farthest atom 0.50 Å from its measured place."], "notes_on_the_results": {"notes": ["DFT reaches this structure both by itself and after a learned potential has taken the relaxation's first steps. No distortion of lower symmetry was looked for, except any that an order of spins or orbitals brings, so the crystal may be unstable against one.", "Its volume ends 7% smaller than in the measured structure from which it began. The calculation leaves out thermal and zero-point expansion.", "The strongest bonds, judged by their lengths, form separate C₁₆H₁₂O₂N₆ groups, and the shortest contact between those is H–H at 2.33 Å. Between atoms other than H it is C–O at 3.18 Å.", "No moments survive from a start with parallel spins.", "The band gap is indirect, from the zone-boundary point k = (0.5, 0, 0) to Γ. The least direct gap lies at Γ. Here k is in the reciprocal axes of the conventional cell."]}, "run_times": {"relaxation_and_ground_state": ["The learned potential PET-MAD, first guess at the structure, which DFT may not use (72 atoms): 27 s on 4 vCPUs (Intel Xeon).", "r²SCAN+rVV10 single point, 2 runs (72 atoms, 20 k-points, spin-polarised): 25 to 39 s each on 16 vCPUs (Intel Xeon).", "r²SCAN+rVV10 relaxation, 4 runs (72 atoms): from 18 s (20 k-points, 2 steps) to 98 s (16 k-points, 12 steps) on 16 vCPUs (Intel Xeon), summing to 3.8 min.", "r²SCAN+rVV10 single point with band energies, 2 runs (72 atoms, 20 k-points): 18 s (bands at 20 k-points) and 50 s (bands at 62 k-points) on 16 vCPUs (Intel Xeon).", "Together these used 98 vCPU-minutes."]}}